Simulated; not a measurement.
{"formula": "Bi4(P2Se6)3", "space_group": "P-1", "property": "doping limits", "method": {"name": "r²SCAN+rVV10 supercells of the charged native defects, at one k-point, corrected for their size, and set against HSE06's band edges", "program": "VASP 6.6.1, with our DFT code for the band edges and the permittivity, and pydefect 0.10.1 for the correction", "known_error": "Where two crystals' limits differed by 0.75 eV or more, the one with the lower value had reached the higher measured carrier density in 26 of 26 p-type pairs, mostly against three oxides, and 36 of 47 n-type ones, and in wide gaps the limits can be too hopeful by 0.7 eV or more."}, "notes": ["A limit is the Fermi level at which the first of these native defects costs nothing, and says nothing of whether a dopant dissolves or is shallow.", "The remaining notes are on the crystal's structure and ground state.", "Without spin–orbit coupling, the gap in r²SCAN+rVV10 of a compound of Pb, Bi or Po can be far wider than the real one, as it is in PbTe and Bi₂Te₃.", "With spin–orbit coupling a gap in r²SCAN+rVV10 is usually too narrow, so it needn't be nearer the real one than the gap without."], "caution": "Some of these results are doubtful; see the notes after them.", "structure": {"cell": {"a": 6.796, "b": 12.261, "c": 17.899, "alpha": 93.81, "beta": 90.43, "gamma": 91.58}, "sites": [["Bi", "2i", 0.0211, 0.1001, 0.1128], ["Bi", "2i", 0.0664, 0.4673, 0.8108], ["Bi", "2i", 0.4317, 0.9721, 0.3103], ["Bi", "2i", 0.4704, 0.6053, 0.6158], ["P", "2i", 0.0525, 0.1647, 0.7716], ["P", "2i", 0.0611, 0.4894, 0.4423], ["P", "2i", 0.0732, 0.8248, 0.113], ["P", "2i", 0.4278, 0.4131, 0.1512], ["P", "2i", 0.4308, 0.0792, 0.4872], ["P", "2i", 0.4523, 0.7468, 0.8197], ["Se", "2i", 0.1168, 0.9888, 0.7494], ["Se", "2i", 0.1203, 0.3179, 0.4193], ["Se", "2i", 0.1432, 0.6553, 0.0835], ["Se", "2i", 0.155, 0.3782, 0.0861], ["Se", "2i", 0.1593, 0.4362, 0.6271], ["Se", "2i", 0.1725, 0.7771, 0.3009], ["Se", "2i", 0.1651, 0.0294, 0.4216], ["Se", "2i", 0.1677, 0.1043, 0.9519], ["Se", "2i", 0.1986, 0.7008, 0.7463], ["Se", "2i", 0.3009, 0.1887, 0.244], ["Se", "2i", 0.3144, 0.2706, 0.779], ["Se", "2i", 0.3273, 0.9396, 0.114], ["Se", "2i", 0.3344, 0.5949, 0.446], ["Se", "2i", 0.3514, 0.8501, 0.5869], ["Se", "2i", 0.3552, 0.5102, 0.9203], ["Se", "2i", 0.3643, 0.1668, 0.5938], ["Se", "2i", 0.3753, 0.5095, 0.258], ["Se", "2i", 0.3886, 0.8322, 0.9267]], "relaxed_in": "r²SCAN+rVV10", "starting_structure": "a measured one from the Crystallography Open Database"}, "values": {"host_band_gap_eV": 2.04, "p_type_limit_above_valence_band_eV": 0.72, "n_type_limit_below_conduction_band_eV": 0.7, "growth_for_these_limits": "the best for each doping"}, "ground_state": {"method": "r²SCAN+rVV10", "program": "our DFT code", "energy_above_hull_meV_per_atom": 0, "magnetic_order": "none"}, "notes_on_the_results": {"notes": ["The limits are from vacancies of Bi, P and Se; the vacancy of a whole P₂Se₆ group; interstitial Bi, P and Se; the antisites Bi on P, Bi on Se, P on Bi, P on Se, Se on Bi and Se on P. Of the sites of Bi, P and Se, only three each were calculated. Net charges are in brackets, with any spin. The elements' usual charges are no guide here, so each is taken with its electrons paired at growing charges of both signs, up to one that is too great for it, and beyond 4 only as far as its ions' full charges lead. Unpaired electrons are tried where one of those states has a level for them. A listed state needn't be the defect's stable one anywhere in the gap, and at a high charge may include carriers that the host traps beside it. A defect that rebuilds its bonds in a way that wasn't calculated may cost less, which would make a limit too hopeful. No group was calculated as an interstitial. The supercell has 112 atoms, and its images lie 13.6 Å apart. There, at one mean-value k-point, away from Γ, VASP relaxed 369 defect structures with PBEsol, and then, with r²SCAN+rVV10, each defect's best at each charge that it held. A relaxation stops, often at its first step in the second functional, once it is predicted to gain under 4 meV more in the first or 8 meV in the second, and that gain is counted. One that runs out of steps may have up to 50 meV left. The size correction (after Kumagai and Oba) uses a static permittivity of 22 to 40 by axis.", "Aligned by the mean electrostatic potential, HSE06's valence-band top lies 0.26 eV below r²SCAN+rVV10's, and its conduction-band bottom 0.15 eV above r²SCAN+rVV10's, whose gap is 1.63 eV with the supercell's settings. These values leave out spin–orbit coupling, which narrows the ground state's gap by 0.39 eV. The chemical potentials are bounded by the crystal's competing phases, calculated in our DFT code with r²SCAN+rVV10 at 0 K. Any lower form of its own formula is ignored.", "p-type limit: 0.72 eV, counted from the valence-band top into the gap. With the Fermi level there, interstitial Bi (3+) costs nothing. This is in the growth that favours p-type doping most, with chemical potentials, counted from the elements at 0 K, of −1.45 eV for Bi, −0.16 eV for P and −0.01 eV for Se, in equilibrium with solid P₂Se₇ (structure by analogy) and solid P₂Se₃ (structure by analogy). The limit depends on how stable solid P₂Se₇ and solid P₂Se₃ really are, for which only a predicted structure was used.", "In that growth, with the Fermi level at the valence-band top, the formation energies, in the order in which the donors would pin it, are −2.15 eV for interstitial Bi (3+), −1.69 eV for interstitial P (3+), −1.02 eV for interstitial Se (2+), −1.31 eV for interstitial Se (3+, spin 1/2), −1.22 eV for Bi on Se (3+), −1.52 eV for interstitial Se (4+), −0.43 eV for interstitial Bi (2+, spin 1/2), −0.54 eV for Se on P (3+), −0.24 eV for interstitial Bi (4+, spin 1/2), −0.11 eV for the P₂Se₆ vacancy (4+), −0.02 eV for the Se vacancy (2+), 0.00 eV for Bi on Se (5+), 0.02 eV for interstitial Bi (5+), 0.03 eV for P on Se (3+), 0.23 eV for Bi on Se (4+, spin 1/2), 0.14 eV for Se on Bi (+), 0.48 eV for Bi on P (3+, spin 1/2), 0.34 eV for interstitial P (2+, spin 1/2), 0.43 eV for P on Se (2+, spin 1/2), 1.10 eV for interstitial P (4+, spin 1/2), 1.40 eV for interstitial P (5+), 0.68 eV for Se on P (2+, spin 1/2), 0.86 eV for Bi on Se (2+, spin 1/2), 0.44 eV for the P vacancy (+), 0.91 eV for Bi on P (2+), 0.53 eV for Se on P (+), 1.60 eV for the P₂Se₆ vacancy (3+, spin 1/2), 0.68 eV for interstitial P (+), 0.83 eV for the Bi vacancy (+), 0.84 eV for P on Se (+), 1.30 eV for the Se vacancy (+, spin 1/2), 1.38 eV for interstitial Bi (+), 2.82 eV for the P₂Se₆ vacancy (2+), 1.55 eV for Bi on Se (+) and 1.82 eV for Bi on P (+, spin 1/2). Where a defect costs more at a greater charge, by these energies it never takes that charge with the Fermi level in the gap. For Bi on P (4+) and Bi on Se (7+) there is only a rough estimate from PBEsol, by which each would pin the Fermi level later. Interstitial Bi (3+) has 8 Se at 2.90 to 3.50 Å.", "n-type limit: 0.70 eV, counted from the conduction-band bottom into the gap. With the Fermi level there, the Bi vacancy (3−) costs nothing. This is in the growth that favours n-type doping most, with chemical potentials, counted from the elements at 0 K, of −0.78 eV for Bi, 0.00 eV for P and −0.21 eV for Se, in equilibrium with elemental P and solid Bi₂Se₃ from the Materials Project.", "In that growth, with the Fermi level at the conduction-band bottom, the formation energies, in the order in which the acceptors would pin it, are −2.09 eV for the Bi vacancy (3−), −2.04 eV for the P vacancy (5−), −1.16 eV for the P vacancy (4−, spin 1/2), −0.50 eV for Se on Bi (3−), −0.48 eV for the P vacancy (3−), −0.24 eV for the Bi vacancy (2−, spin 1/2), −0.19 eV for P on Se (2−, spin 1/2), −0.19 eV for P on Se (3−), −0.05 eV for the Se vacancy (2−), −0.07 eV for Se on P (6−, spin 1/2), 0.02 eV for Se on P (4−, spin 1/2), 0.02 eV for Se on Bi (2−, spin 1/2), 0.17 eV for Se on Bi (5−), 0.24 eV for Se on P (5−), 0.06 eV for P on Se (−), 0.27 eV for Bi on P (4−), 0.17 eV for P on Bi (2−), 0.47 eV for interstitial Se (4−), 0.24 eV for the P vacancy (2−, spin 1/2), 0.39 eV for Se on P (3−), 0.21 eV for the Se vacancy (−, spin 1/2), 0.63 eV for interstitial P (3−), 0.48 eV for Bi on P (2−), 0.85 eV for interstitial Se (3−, spin 1/2), 0.29 eV for Se on Bi (−), 1.19 eV for Bi on Se (3−), 0.47 eV for the Bi vacancy (−), 1.05 eV for interstitial P (2−, spin 1/2), 1.16 eV for Se on P (2−, spin 1/2), 0.66 eV for interstitial P (−), 1.41 eV for interstitial Se (2−), 0.75 eV for Bi on Se (−), 0.79 eV for P on Bi (−, spin 1/2), 0.79 eV for the P vacancy (−), 1.24 eV for Se on P (−), 1.30 eV for interstitial Bi (−), 1.39 eV for Bi on P (−, spin 1/2), 1.48 eV for interstitial Se (−, spin 1/2) and 3.97 eV for the P₂Se₆ vacancy (−, spin 1/2). Where a defect costs more at a greater charge, by these energies it never takes that charge with the Fermi level in the gap. Around the Bi vacancy (3−), its 6 nearest Se (at first 2.90 to 3.13 Å away) move by up to 0.3 Å outwards and 0.2 Å inwards, and its nearest P (at first 3.40 Å away) moves about 0.15 Å inwards, and one Bi and one Se have formed a bond of 2.95 Å.", "The Bi vacancy (3+), the Bi vacancy (2+), the P vacancy (3+), the P vacancy (2+), the Se vacancy (4+), the Se vacancy (3+), P on Bi (2+), P on Bi (+), P on Se (5+), P on Se (4+), Se on Bi (3+) and Se on Bi (2+) are left out, since each doesn't hold that charge here, and takes electrons from the valence band or from distant atoms. The Bi vacancy (5−), the Bi vacancy (4−), the Se vacancy (4−), the Se vacancy (3−), the P₂Se₆ vacancy (2−), interstitial Bi (3−), interstitial Bi (2−), Bi on P (3−), Bi on Se (2−), P on Bi (4−), P on Bi (3−), Se on Bi (7−), Se on Bi (4−), Se on Bi (6−) and Se on P (7−) are left out, since each doesn't hold that charge here, and gives electrons to the conduction band or to distant atoms. Whether a defect holds a charge was tested only in PBEsol or r²SCAN, so a state that is left out might be held with the Fermi level between r²SCAN's band edge and HSE06's. One of the runs for each of interstitial Bi (+), interstitial P (3+) and interstitial P (5+) gave no usable energy, so a cheaper form may have been missed. A hole or an electron in a wide orbital that is made of a band's own states is taken to move with that band's edge from r²SCAN to HSE06. The formation energies above include that change, which is 0.30 eV for interstitial Bi (+), 0.53 eV for interstitial Bi (5+), 0.15 eV for interstitial Bi (2+, spin 1/2), 0.26 eV for interstitial Bi (4+, spin 1/2), 0.53 eV for interstitial P (5+), 0.26 eV for interstitial P (4+, spin 1/2), 0.26 eV for Bi on Se (4+, spin 1/2), 0.26 eV for the Bi vacancy (2−, spin 1/2), 0.30 eV for Bi on Se (3−), 0.30 eV for P on Se (3−), 0.15 eV for P on Se (2−, spin 1/2), 0.30 eV for Se on Bi (5−) and 0.15 eV for Se on P (6−, spin 1/2).", "Another form of this crystal is 1 meV per atom lower, so this one may be unstable to a distortion that this supercell can't hold.", "The remaining notes are on the crystal's structure and ground state.", "The ground state's band edges weren't searched for again with spin–orbit coupling, so its gap with that may be too wide."]}, "run_times": {"this_property": ["Our DFT code, r²SCAN single point, 2 runs (56 atoms): 22 s (6 k-points) and 65 s (30 k-points) on 16 vCPUs (AMD EPYC).", "Our DFT code, r²SCAN single point with band energies, 4 runs (56 atoms): from 45 s (18 k-points, bands at 4 k-points) to 2.5 min (6 k-points, bands at 70 k-points) on 16 vCPUs (AMD EPYC), summing to 6.3 min.", "Our DFT code, HSE06 single point with band energies (56 atoms, 4 k-points, bands at 3 k-points): 31 min on 32 vCPUs (AMD EPYC).", "Our DFT code, r²SCAN DFPT Γ-point phonons, permittivity and Born charges with their ground state (56 atoms, 12 k-points, further k-points of its own for the field's response): 33 min on 16 vCPUs (AMD EPYC).", "pydefect, finite-size charge corrections, 439 runs: 2 to 4 s each on 4 vCPUs, summing to 19 min.", "Its runs, timed or not, include those on the perfect crystal, and any on an element, but not those behind its hull of competing phases."]}}